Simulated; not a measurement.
{"formula": "AgRuF6", "space_group": "R-3", "property": "phonon spectrum", "method": {"name": "harmonic phonons by finite displacements in r²SCAN", "program": "The DFT code for the forces and phonopy 4.13 for the interpolation, with our own scripts for the force constants and sums", "known_error": "In our tests of r²SCAN on magnetic insulators, mostly with a U, the highest optical frequency at Γ, without any longitudinal shift, was typically 1% from the measured one and at worst 35% (17 crystals), and the entropy, which lacks the spins' part, up to 22% too low (4)."}, "notes": ["The force constants are from frozen waves at 8 distinct wavevectors, on a superlattice that is at least 10 Å across. One further wave was calculated apart, and the interpolation doesn't use it.", "Its magnetic state has less symmetry than its space group, as has any distortion that comes with it, which can split modes, and where it makes two kinds of one named point, the softer is listed.", "The LO–TO splitting is from Born charges and ε∞ found by perturbation theory with PBEsol+U, on the crystal as relaxed in PBEsol+U, with a U of 3.5 eV on Ru, so the longitudinal modes and the highest frequency are less sure than the rest.", "The optical frequencies at Γ are without the shift of the longitudinal modes.", "The sums over the modes are given whether or not the crystal survives to each temperature, and leave out anharmonicity, thermal expansion and the spins' part.", "An instability between the calculated wavevectors could be missed, as could a weak one to a uniform strain.", "The Debye temperature is that of a Debye spectrum with the same mean frequency, and can lie far from the usual one, which rests on the sound waves.", "Wavevectors q are in the reciprocal axes of the conventional cell.", "The remaining notes are on the crystal's structure and ground state.", "r²SCAN can choose the wrong magnetic order, or give one to a crystal that really has none."], "caution": "Some of these results are doubtful; see the notes after them.", "structure": {"cell": {"a": 5.192, "c": 15.069}, "sites": [["Ag", "3a", 0, 0, 0], ["Ru", "3b", 0, 0, 0.5], ["F", "18f", 0.0174, 0.3022, 0.4274]], "relaxed_in": "r²SCAN", "starting_structure": "a calculated one from the Alexandria database"}, "values": {"has_imaginary_modes": false, "highest_frequency_cm-1": 677, "optical_frequencies_at_gamma_cm-1": [84, 84, 101, 101, 104, 138, 195, 196, 247, 255, 255, 256, 266, 293, 294, 551, 551, 606, 606, 608, 624], "highest_longitudinal_frequency_at_gamma_cm-1": 667, "frequencies_at_zone_boundary_cm-1": {"q = (0, 1/2, 1)": [25, 32, 36, 63, 80, 105, 106, 108, 117, 204, 208, 236, 239, 254, 264, 272, 296, 300, 552, 567, 599, 620, 621, 647], "q = (1/2, 0, 1/2)": [32, 38, 52, 59, 66, 79, 111, 118, 153, 196, 208, 219, 245, 262, 270, 272, 288, 296, 561, 565, 605, 606, 606, 658], "q = (0, 0, 3/2)": [45, 45, 52, 52, 52, 79, 111, 111, 164, 197, 198, 243, 253, 264, 264, 271, 282, 282, 559, 559, 599, 599, 607, 677]}, "dispersion_cm-1": {"(ζ, 0, 0)": {"ζ = 0": [0, 0, 0, 84, 84, 101, 104, 105, 138, 195, 197, 247, 255, 255, 256, 266, 293, 301, 551, 551, 606, 608, 624, 652], "ζ = 3/8*": [20, 39, 46, 60, 68, 86, 110, 117, 146, 198, 203, 225, 247, 257, 269, 270, 294, 294, 558, 562, 604, 609, 613, 654], "ζ = 3/4*": [27, 39, 46, 61, 73, 86, 106, 112, 150, 197, 204, 234, 246, 260, 267, 272, 286, 294, 554, 561, 601, 605, 625, 654], "ζ = 9/8*": [26, 38, 46, 62, 67, 86, 106, 112, 155, 197, 200, 242, 250, 259, 265, 271, 285, 291, 554, 560, 600, 606, 611, 668], "ζ = 3/2": [25, 32, 36, 63, 80, 105, 106, 108, 117, 204, 208, 236, 239, 254, 264, 272, 296, 300, 552, 567, 599, 620, 621, 647]}, "(ζ, ζ, 0)": {"ζ = 0": [0, 0, 0, 84, 84, 101, 104, 105, 138, 195, 197, 247, 255, 255, 256, 266, 293, 301, 551, 551, 606, 608, 624, 652], "ζ = 1/6*": [8, 35, 46, 60, 69, 92, 106, 117, 146, 198, 201, 229, 249, 256, 267, 270, 292, 297, 555, 560, 606, 609, 617, 653], "ζ = 1/4*": [19, 36, 43, 66, 72, 84, 108, 116, 145, 200, 204, 224, 244, 259, 268, 272, 293, 296, 558, 563, 602, 608, 623, 649], "ζ = 1/3*": [28, 32, 38, 73, 77, 80, 109, 114, 137, 203, 206, 225, 241, 262, 265, 272, 295, 296, 558, 561, 601, 611, 633, 639], "ζ = 1/2": [25, 32, 36, 63, 80, 105, 106, 108, 117, 204, 208, 236, 239, 254, 264, 272, 296, 300, 552, 567, 599, 620, 621, 647]}, "(0, 0, ζ)": {"ζ = 0": [0, 0, 0, 84, 84, 101, 101, 108, 138, 195, 196, 249, 255, 255, 256, 271, 293, 294, 551, 551, 606, 606, 608, 667], "ζ = 3/8*": [15, 16, 20, 78, 78, 102, 104, 104, 144, 196, 196, 247, 255, 256, 257, 271, 292, 292, 552, 552, 605, 605, 608, 669], "ζ = 3/4*": [29, 29, 36, 67, 68, 91, 108, 108, 154, 196, 197, 245, 255, 259, 259, 271, 288, 289, 554, 555, 603, 603, 608, 672], "ζ = 9/8*": [40, 40, 48, 57, 58, 82, 111, 111, 161, 197, 197, 244, 254, 262, 262, 271, 284, 284, 558, 558, 600, 600, 607, 676], "ζ = 3/2": [45, 45, 52, 52, 52, 79, 111, 111, 164, 197, 198, 243, 253, 264, 264, 271, 282, 282, 559, 559, 599, 599, 607, 677]}}, "density_of_states": {"bin_width_cm-1": 40, "percent_of_modes": [10, 11, 13, 4, 3, 10, 17, 8, 0, 0, 0, 0, 0, 5, 4, 12, 4]}, "mean_frequency_cm-1": 273, "mean_frequency_by_element_cm-1": {"Ag": 85, "Ru": 279, "F": 303}, "debye_temperature_of_the_mean_frequency_K": 524, "widest_gap_cm-1": 250, "branch_groups": [{"branches": 9, "range_cm-1": [0, 164], "kinetic_energy_percent": {"F": 52, "Ag": 32, "Ru": 16}}, {"branches": 2, "range_cm-1": [195, 209], "kinetic_energy_percent": {"F": 96}}, {"branches": 5, "range_cm-1": [219, 273], "kinetic_energy_percent": {"F": 93}}, {"branches": 2, "range_cm-1": [282, 301], "kinetic_energy_percent": {"F": 80, "Ru": 18}}, {"branches": 2, "range_cm-1": [551, 567], "kinetic_energy_percent": {"F": 99}}, {"branches": 4, "range_cm-1": [599, 677], "kinetic_energy_percent": {"F": 78, "Ru": 22}}], "zero_point_energy_meV_per_atom": 50.8, "vibrational_free_energy_meV_per_atom": {"50 K": 50, "100 K": 45, "200 K": 27, "298 K": 1, "600 K": -119, "1000 K": -336}, "vibrational_entropy_J_per_K_mol_atoms": {"50 K": 5.4, "100 K": 11.8, "200 K": 22.1, "298 K": 29.8, "600 K": 45.5, "1000 K": 57.8}, "isochoric_heat_capacity_J_per_K_mol_atoms": {"50 K": 6.7, "100 K": 11.9, "200 K": 17.8, "298 K": 20.7, "600 K": 23.7, "1000 K": 24.5}, "isochoric_specific_heat_at_298_K_J_per_g_K": 0.514, "mean_on_site_force_constant_N_per_m": {"Ag": 65, "Ru": 812, "F": 148}, "rms_displacement_along_one_axis_at_298_K_Å": null, "rms_displacement_along_one_axis_at_0_K_Å": null, "rms_displacement_by_axis_at_298_K_Å": null}, "ground_state": {"method": "r²SCAN", "program": "dft", "energy_above_hull_meV_per_atom": 0, "magnetic_order": "antiferromagnetic"}, "notes_on_the_results": {"notes": ["No mode is imaginary at the wavevectors that were calculated. Between them the interpolation dips to 9i cm⁻¹ in a few modes, which is probably its own error. Calculated directly at q = (0, 1/6, 1/3), where it gave 5i, the lowest mode is 12 cm⁻¹. At its other dips, calculated directly, the lowest mode is 9 cm⁻¹ at q = (0, 1/8, 1/4).", "The zone's boundary is listed only where a wave doubles the cell. The softest mode there has 40% of its kinetic energy on Ag, 30% on F and 29% on Ru, and moves the atoms mostly perpendicular to c. Ag moves furthest.", "The displacements are unsettled and may be far off, and the sums at 50 to 200 K are less sure than the rest, since they rest on the longest waves, which the interpolation makes too soft.", "The forces are those of its calculated antiferromagnetic order at 0 K.", "The dispersion's lines are in the reciprocal axes of the conventional cell, and run from Γ up to the wave that doubles the primitive cell. A point with * is interpolated, which is least sure for the lowest branches, and can make a real mode imaginary. At ζ = 0 the longitudinal modes have their shift for that direction. The moments make some equivalent directions unlike. Each line is only one of those, and its indices don't say which. Here the interpolation may well make the lowest modes too soft.", "The remaining notes are on the crystal's structure and ground state.", "Without a U, the gap in r²SCAN of a compound with moments on an open d shell can be several times too narrow.", "The ground state leaves out spin–orbit coupling, which is strong on Ru, and can change or remove the moments, and with them the order and any gap."]}, "run_times": {"this_property": ["r²SCAN single point, 150 runs (spin-polarised): from 16 s (16 atoms, 108 k-points) to 6.0 min (128 atoms, 18 k-points) on 16 vCPUs (AMD EPYC), summing to 3.3 h.", "PBEsol+U single point (16 atoms, 48 k-points, spin-polarised): 21 s on 4 vCPUs (AMD EPYC).", "PBEsol+U single point, 2 runs (16 atoms, spin-polarised): 20 s (168 k-points) and 22 s (192 k-points) on 16 vCPUs (AMD EPYC).", "PBEsol+U relaxation (16 atoms, 90 k-points, spin-polarised, 6 steps): 26 s on 16 vCPUs (AMD EPYC).", "PBEsol+U single point with band energies, 2 runs (16 atoms, 168 k-points, spin-polarised): 19 s (bands at 36 k-points) and 34 s (bands at 274 k-points) on 16 vCPUs (AMD EPYC).", "PBEsol+U DFPT permittivity and Born charges with their ground state (16 atoms, 108 k-points, further k-points of its own for the field's response, spin-polarised): 81 s on 16 vCPUs (AMD EPYC).", "phonopy, phonon spectrum and thermal properties from given force constants (8 atoms): 5 s on 4 vCPUs (AMD EPYC).", "phonopy, phonon density of states from given force constants (8 atoms): 2 s on 4 vCPUs (AMD EPYC).", "phonopy, phonon dispersion from given force constants (8 atoms): 2 s on 4 vCPUs (AMD EPYC).", "Together these used 53 vCPU-hours."]}}